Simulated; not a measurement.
{"property": "migration barrier of a dopant or an impurity", "host": "LiTaO3", "host_structure": "rhombohedral", "guest": "S", "defect": "interstitial S", "charge": -2, "unpaired_electrons": 0, "choice_of_charge": "A rough first look in r²SCAN tried the charges +2, 0 and −2. This one was taken as the lowest of those over part of the gap. It needn't be the stable one at a given Fermi level.", "definition": "The highest point of the lowest path that was found on which the guest can travel without end in at least one direction, counted from the defect's lowest form (a form is a relaxed local minimum), at a fixed charge and spin. As for diffusion in equilibrium, the path needn't pass through that form, though a guest that starts there has to get out of it first. The guest may take a host atom's site while that atom stays beside it (within 3.3 Å for the lowest form, unless the path has a lower one, and about 4.7 Å on the way, or 0.3 Å more in the larger cell). It leaves out the energy to form the defect, and any trapping at others.", "method": "Plane-wave PAW DFT in our DFT code, on the host's r²SCAN lattice, with the supercell fixed and all atoms free. Forms were relaxed from many starts and joined by climbing-image elastic bands, in r²SCAN at 420 eV, in 80 sites with one mean-value k-point. The search then went on from its low forms and hops in 250 sites with the Γ point. In all it took 226 relaxations and 192 bands in r²SCAN. r²SCAN's barrier is from single points on the deciding structures, at 520 eV with one mean-value k-point. HSE06's adds to each of those the change from r²SCAN to HSE06 in the 80-site cell, where both relaxed the forms and the bands. HSE06 had no search of its own. The barrier has no spin polarisation. Single points at 420 eV, with the searches' k-points, then tested the lowest form and the highest saddle against r²SCAN's triplet and, if that lay under 2.5 eV above, against a start with opposite spins. Warnings about magnetism can come from those. A charged cell has a uniform background, and no correction, which would nearly cancel in a barrier. There is no zero-point, thermal, spin–orbit or added dispersion term.", "known_errors": "Against measured barriers of interstitials, r²SCAN missed 13 in covalent semiconductors, mostly silicon, by 0.11 eV on average (at worst 0.75 too low); 5 of H, Li and He in TiO₂, SnO₂ and In₂O₃ by 0.42 eV on average (at worst 1.15 too low); and 10 loosely measured ones, most in nitrides, by 0.43 eV on average (at worst 1.15 too low). HSE06 did about as well. None was of a halogen or in HfO₂, ZrO₂ or Al₂O₃, and a measured barrier can include trapping or be along a harder direction. The search can miss a lower form or path. A second one, with other random starts and twice the effort, moved 3 of 97 barriers by over 0.1 eV. VASP, on the same structures, came within 0.02 eV of 18 r²SCAN barriers of closed-shell defects in hosts with a gap, on average, and 0.11 at worst.", "doubts": ["Some of these results are doubtful; see the notes after them."], "migration_barrier_eV": {"r2SCAN": 0.75, "HSE06": 0.6}, "r2SCAN_barrier_is_for_travel": "along [1 -1 -1]", "directions": {"about": "These are r²SCAN's as relaxed, and those by extent count from form A. Directions and planes are in the conventional cell, and stand for their equivalents, which together may span more dimensions than one path does. All but the lowest had a lighter search, and so are upper bounds.", "r2SCAN_barriers_by_extent_of_travel_eV": {"along [1 -1 -1]": 0.75, "in all three dimensions": 1.05}, "if_it_never_rests_on_a_host_site": {"r2SCAN_barrier_eV": 0.62, "from_a_form_whose_r2SCAN_energy_is_eV": 0.13, "which_is": "S between the sites, with a displaced O atom 2.5 Å from it. Nearest to the guest are 1 Li at 2.19 Å, 1 Ta at 2.37 Å, 1 Li at 2.46 Å, 3 O at 2.47 to 2.61 Å and 2 Ta at 2.59 to 2.64 Å."}}, "path": {"about": "Structures and energies here are r²SCAN's as relaxed, before the final single points, and energies count from form A. A letter stands for all of a form's copies by symmetry, and a hop may be taken either way. Up to five of the lowest forms are listed, with those on the path. Other atoms than those named may lie well off their sites.", "forms": {"A": {"r2SCAN_energy_eV": 0.0, "is": "S on a site of O, with a displaced O atom 3.2 Å from it. Nearest to the guest are 2 Li at 2.26 to 2.40 Å and 2 Ta at 2.33 to 2.36 Å."}, "B": {"r2SCAN_energy_eV": 0.05, "is": "S on a site of O, with a displaced O atom 3.2 Å from it. Nearest to the guest are 2 Li at 2.26 to 2.40 Å and 2 Ta at 2.33 to 2.38 Å."}, "C": {"r2SCAN_energy_eV": 0.12, "is": "S 0.3 Å from a site of O, with a displaced O atom 3.1 Å from it. Nearest to the guest are 2 Li at 2.23 to 2.40 Å, 2 Ta at 2.31 to 2.40 Å and 1 O at 2.78 Å."}, "D": {"r2SCAN_energy_eV": 0.13, "is": "S between the sites, with a displaced O atom 2.5 Å from it. Nearest to the guest are 1 Li at 2.19 Å, 1 Ta at 2.37 Å, 1 Li at 2.46 Å, 3 O at 2.47 to 2.61 Å and 2 Ta at 2.59 to 2.64 Å."}, "E": {"r2SCAN_energy_eV": 0.17, "is": "S 0.3 Å from a site of O, with a displaced O atom 2.9 Å from it. Nearest to the guest are 1 Li at 2.21 Å, 2 Ta at 2.34 to 2.35 Å and 2 Li at 2.54 to 2.72 Å."}, "F": {"r2SCAN_energy_eV": 0.18, "is": "S between the sites, with a displaced O atom 2.5 Å from it. Nearest to the guest are 1 Li at 2.19 Å, 3 Ta at 2.37 to 2.67 Å, 1 Li at 2.45 Å and 3 O at 2.47 to 2.61 Å."}, "G": {"r2SCAN_energy_eV": 0.45, "is": "S between the sites, with a displaced Li atom 2.2 Å from it. Nearest to the guest are 1 Li at 2.16 Å, 3 Ta at 2.38 to 2.55 Å and 5 O at 2.44 to 2.70 Å."}, "H": {"r2SCAN_energy_eV": 0.62, "is": "S 0.9 Å from a site of O, with a displaced O atom 2.5 Å from it. Nearest to the guest are 1 Li at 2.11 Å, 2 Ta at 2.35 to 2.37 Å and 1 O at 2.48 Å."}}, "hops": [{"hop": 1, "between": ["D", "H"], "largest_moves": "O by 1.6 Å and S by 0.9 Å", "r2SCAN_energies_along_it_eV": [0.13, 0.22, 0.42, 0.65, 0.75, 0.68, 0.62], "is_the_highest": true}, {"hop": 2, "between": ["G", "H"], "largest_moves": "Li by 1.3 Å, Li by 1.1 Å and S by 0.6 Å", "r2SCAN_energies_along_it_eV": [0.45, 0.5, 0.47, 0.53, 0.59, 0.62, 0.65, 0.62]}, {"hop": 3, "between": ["G", "F"], "largest_moves": "S by 1.3 Å, Li by 1.1 Å and O by 1.0 Å", "r2SCAN_energies_along_it_eV": [0.45, 0.52, 0.58, 0.49, 0.35, 0.22, 0.18]}, {"hop": 4, "between": ["F", "D"], "largest_moves": "Li by 0.8 Å", "r2SCAN_energies_along_it_eV": [0.18, 0.18, 0.18, 0.14, 0.13]}], "a_sequence_of_hops_that_repeats": [1, 2, 3, 4], "at_the_highest_saddle": "Nearest to the guest are 1 Li at 2.12 Å, 2 Ta at 2.36 to 2.38 Å and 1 O at 2.50 Å.", "r2SCAN_top_of_the_lowest_path_found_that_passes_through_A_as_relaxed_eV": 0.88}, "r2SCAN_as_relaxed_by_sites_in_the_supercell_eV": {"80": 0.64, "250": 0.75}, "structures": {"about": "The cells are the host's r²SCAN ones. The atoms are those within 4.5 Å of the guest, in Å from it, as r²SCAN relaxed them. The saddle needn't lie beside the lowest form.", "space_group": "R3c (161)", "conventional_cell_ang": [[5.137, 0.0, 0.0], [-2.568, 4.449, 0.0], [0.0, 0.0, 13.802]], "supercell_ang": [[0.0, 0.0, -13.802], [0.0, 14.829, 4.601], [12.842, 7.414, -4.601]], "lowest_form": ["S 0.00 0.00 0.00", "Li 1.18 1.74 -0.82", "Ta 1.15 -1.70 1.12", "Ta -1.75 0.03 -1.59", "Li -1.47 -0.23 1.88", "O -2.37 1.53 -0.25", "O 1.76 -0.06 2.29", "O -0.68 1.69 2.26", "O -0.71 1.36 -2.57", "O 2.71 -1.32 0.00", "O 1.89 0.22 -2.39", "O -0.99 -1.50 -2.48", "O -0.19 -1.71 2.57", "O 0.40 -3.07 0.01", "O -2.06 -2.09 1.25", "O 0.02 3.20 -0.08", "O -2.94 -1.16 -0.63", "Li -1.56 -2.82 -0.46", "O 2.94 1.43 -0.08", "Ta -1.63 2.89 0.83", "Li 0.94 -1.49 -2.99", "Ta 1.00 1.44 3.17", "Ta 3.50 -0.05 -1.40", "Li 3.60 0.00 1.57", "O 1.57 2.92 -2.38", "O 1.97 2.80 2.23", "Ta 0.92 1.48 -3.75", "O -3.54 -0.06 2.20", "O -3.33 0.24 -2.64", "O 2.04 -3.02 2.23", "O 1.96 -3.13 -2.35", "Ta -3.98 -1.64 0.99"], "highest_saddle": ["S 0.00 0.00 0.00", "Li 1.21 1.61 -0.68", "Ta 0.50 -2.14 0.88", "Ta -1.88 -0.72 -1.27", "O -1.22 -2.18 -0.12", "O 1.28 -0.70 2.33", "O -0.38 2.76 -0.08", "O -2.70 0.87 -0.13", "O -1.09 1.17 2.35", "O -1.05 0.65 -2.57", "Li -1.94 -0.59 2.01", "O 2.76 0.84 -0.05", "O 2.24 -1.90 -0.08", "O 1.61 -0.38 -2.47", "Ta -1.98 2.32 0.86", "Ta 0.62 0.84 3.19", "O -0.89 -2.23 2.39", "O 1.61 2.18 2.21", "Ta 3.15 -0.67 -1.40", "Li 3.14 -0.62 1.57", "O 1.20 2.38 -2.38", "O -1.35 -1.99 -2.66", "Li 0.64 -2.08 -3.11", "Ta 0.55 0.90 -3.68", "O -3.44 -1.75 -0.48", "O 0.31 -3.92 0.10", "Ta 3.24 2.40 0.96", "Li 0.57 3.82 1.56", "O 2.14 3.58 -0.10", "Ta 0.53 3.97 -1.45", "Li -2.02 -3.73 -0.75", "Li -2.01 2.33 -3.03", "O 1.54 -3.34 2.28", "O -3.52 -0.32 -2.52", "Li 0.60 -2.08 3.85"]}, "notes_on_the_results": {"doubts": ["In r²SCAN a form with the displaced host atom further from the guest, or the host further rearranged, lies up to 0.3 eV below the lowest compact form. It isn't the zero here, so the barrier may be too low by that much, or the defect may break up before it travels.", "The lowest form's or the saddle's largest moves, in the smaller cell and then in HSE06, add up to over 0.8 Å, so HSE06's value is less sure."]}, "warnings_in_any_run_including_those_set_aside": {"cutoff_below_recommended": "The cutoff of 420 eV is below the recommended 500 eV.", "changed_spin": "The magnetic moment of an atom or the cell changed by 0.1 Bohr magnetons between two SCF runs.", "changed_orbitals": "An atom's p, d or f electrons moved to other orbitals or atoms between two SCF runs.", "barrier_in_doubt": "The path is highest at an end point, so it has no barrier, to the accuracy of force_tolerance.", "neb_end_point": "The first end point has a residual force of 0.458 eV/Å, so the barrier from this end point is underestimated.", "neb_electronic_states": "The barrier may be based on energies from two different electronic states."}, "run_times": ["a first look at one charge, with several r²SCAN relaxations side by side, in our DFT code (81 atoms): 335 s on 16 vCPUs (AMD EPYC).", "a stretch of the search, which is many r²SCAN relaxations and elastic bands, in our DFT code, 4 runs (81 to 251 atoms): 4,897 to 6,734 s each on 16 vCPUs (AMD EPYC).", "r²SCAN single point, in our DFT code, 2 runs (81 atoms): 16 s each on 16 vCPUs (AMD EPYC).", "r²SCAN single point, at the higher cutoff and on the finer mesh, in our DFT code, 7 runs (251 atoms): 51 to 67 s each on 16 vCPUs (AMD EPYC).", "relaxations in r²SCAN and then in HSE06, in our DFT code, 3 runs (81 atoms): 59 to 65 s each on 16 vCPUs (AMD EPYC).", "elastic bands in r²SCAN and then in HSE06, with their ends' relaxations, in our DFT code, 4 runs (81 atoms): 412 to 501 s each on 16 vCPUs (AMD EPYC).", "HSE06 single point, in our DFT code (81 atoms): 44 s on 16 vCPUs (AMD EPYC).", "r²SCAN single points that test a closed shell against spin-polarised states, in our DFT code, 3 runs (81 to 251 atoms): 39 to 133 s each on 16 vCPUs (AMD EPYC)."]}